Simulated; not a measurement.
{"formula": "K4Cu3(HAsO4)2(AsO4)2", "space_group": "P2_1/c", "property": "relaxed structure and formation energy", "method": {"name": "r²SCAN", "program": "dft", "known_error": "On oxides and halides in our tests, it missed measured formation enthalpies by 0.07 eV per atom and volumes by 1% on average. Its competing phases and elements may have used any of our builds. Put on one zero, their energies agreed within 0.13 meV per atom in nine of ten, but about one magnetic run in fifty ended in another state."}, "notes": ["The hull is built from a list of measured and predicted phases of these elements, in the same method. Most of those were relaxed by a learned potential and then loosely by DFT, which in a few left the potential's cell as it was.", "In our tests the cohesive energies of 22 transition metals missed by 0.4 eV per atom on average, and a compound carries its elements' errors in proportion.", "A label such as K1 counts that element's sites, in the structure's order.", "Our list of phases has no other structure of this formula, so none was compared.", "r²SCAN can choose the wrong magnetic order, or give one to a crystal that really has none."], "caution": "Some of these results are doubtful; see the notes after them.", "values": {"formation_energy_eV_per_atom": -1.449, "energy_above_hull_meV_per_atom": 0, "cohesive_energy_eV_per_atom": 4.09, "band_gap_eV": 1.83, "gap_is_direct": false, "least_direct_gap_eV": 1.86, "density_g_per_cm3": 3.73, "volume_Å3_per_atom": 13.9, "magnetic_order": "antiferromagnetic", "kind_of_order_is_decided_in_this_method": true, "net_moment_μB_per_formula_unit": 0.0, "dimensions_of_bonding": 3, "is_polar": false, "nearest_neighbours_Å": {"H–O": 1.04, "As–O": 1.65, "Cu–O": 1.87, "K–O": 2.64}, "neighbours": {"K1": "8 O (7 at 2.64 to 3.02 and 1 at 3.58 Å) and 1 Cu at 3.51 Å [1 more O at 3.78 Å]", "K2": "10 O at 2.68 to 3.33 Å [1 more O at 3.87 Å]", "Cu1": "4 O (2 at 1.87 and 2 at 2.05 Å) [CuO₄ square]", "Cu2": "5 O (4 at 1.94 to 2.01 and 1 at 2.41 Å) [distorted CuO₅ square pyramid]", "H": "1 O at 1.04 Å, facing 1 O at 1.47 Å (O–H···O 174°)", "As1 and As2": "4 O at 1.65 to 1.74 Å [AsO₄ tetrahedron, angles 101 to 118°]", "O1": "1 As at 1.72 Å, 2 Cu at 2.01 and 2.05 Å and 1 K at 2.97 Å", "O2": "1 As at 1.65 Å, 1 Cu at 2.41 Å (As–O–Cu 136°) and 2 K at 2.76 and 3.33 Å", "O3 and O5": "1 As at 1.69 to 1.70 Å, 1 Cu at 1.95 to 1.97 Å (As–O–Cu 121 to 123°) and 2 K (1 at 2.68 to 2.74 and 1 at 3.13 to 3.27 Å)", "O4": "1 As at 1.70 Å, 1 Cu at 1.87 Å (As–O–Cu 124°) and 2 K at 2.64 and 2.88 Å", "O6": "1 H at 1.04 Å, 1 As at 1.74 Å and 3 K (1 at 2.68, 1 at 3.02 and 1 at 3.03 Å)", "O7": "1 As at 1.70 Å, 1 Cu at 1.94 Å (As–O–Cu 121°) and 3 K (1 at 2.84, 1 at 2.96 and 1 at 3.58 Å)", "O8": "1 H at 1.47 Å (bonded to another atom), 1 As at 1.69 Å and 3 K (1 at 2.69, 1 at 2.79 and 1 at 3.19 Å)"}, "shortest_distances_of_other_pairs_Å": {"K–As": 3.2, "Cu–Cu": 3.63, "K–K": 3.72}, "lowest_mixture_of_other_formulas": [{"formula": "KCuAsO4", "space_group": "P-1", "share_of_atoms": 0.724, "formation_energy_eV_per_atom": -1.428, "structure_is_from": "our own calculations"}, {"formula": "KH2AsO4", "space_group": "Fdd2", "share_of_atoms": 0.276, "formation_energy_eV_per_atom": -1.471, "structure_is_from": "the Materials Project"}], "energy_above_that_mixture_meV_per_atom": -9}, "structure": {"cell": {"a": 9.426, "b": 10.077, "c": 9.638, "beta": 118.25}, "sites": [["K", "4e", 0.2614, 0.0054, 0.8208], ["K", "4e", 0.4034, 0.1236, 0.3382], ["Cu", "2a", 0, 0, 0], ["Cu", "4e", 0.1182, 0.6574, 0.8783], ["H", "4e", 0.3785, 0.1995, 0.6206], ["As", "4e", 0.1007, 0.2081, 0.4549], ["As", "4e", 0.3158, 0.6673, 0.6884], ["O", "4e", 0.0056, 0.1486, 0.8578], ["O", "4e", 0.0558, 0.0757, 0.3411], ["O", "4e", 0.0844, 0.1971, 0.6216], ["O", "4e", 0.2162, 0.5389, 0.5667], ["O", "4e", 0.2483, 0.681, 0.1081], ["O", "4e", 0.3016, 0.251, 0.5194], ["O", "4e", 0.317, 0.6539, 0.8651], ["O", "4e", 0.492, 0.1408, 0.7726]], "relaxed_in": "r²SCAN", "before_relaxation": {"source": "a calculated one from the Materials Project", "space_group": "P2_1/c", "cell": {"a": 9.556, "b": 10.265, "c": 9.846, "beta": 118.33}, "sites": [["K", "4e", 0.2641, 0.006, 0.8247], ["K", "4e", 0.4072, 0.1235, 0.3374], ["Cu", "2a", 0, 0, 0], ["Cu", "4e", 0.1153, 0.6544, 0.8792], ["H", "4e", 0.3846, 0.1932, 0.6248], ["As", "4e", 0.1031, 0.2044, 0.4535], ["As", "4e", 0.3109, 0.6693, 0.6886], ["O", "4e", 0.0074, 0.1496, 0.859], ["O", "4e", 0.0564, 0.0756, 0.3345], ["O", "4e", 0.0865, 0.1898, 0.62], ["O", "4e", 0.2143, 0.5405, 0.5652], ["O", "4e", 0.25, 0.6769, 0.1107], ["O", "4e", 0.3067, 0.2441, 0.5214], ["O", "4e", 0.3131, 0.6545, 0.8657], ["O", "4e", 0.4949, 0.1389, 0.7693]]}}, "notes_on_the_results": {"notes": ["DFT reaches this structure both by itself and after a learned potential has taken the relaxation's first steps. No distortion of lower symmetry was looked for, except any that an order of spins or orbitals brings, so the crystal may be unstable against one.", "Through its 4 O, Cu1 shares corners with 2 Cu (Cu–O–Cu 127°) and 4 As. Through its 5 O, Cu2 shares corners with 1 Cu (Cu–O–Cu 127°) and 5 As. Through its 4 O, As1 shares corners with 4 Cu. Through its 4 O, As2 shares corners with 3 Cu. That count leaves out K.", "The formation energy is relative to bcc K, fcc Cu, H₂ molecules, black As (not its usual form) and O₂ molecules.", "The relaxed crystal is itself among the listed phases, one from the Materials Project, and the Materials Project or the COD lists a sample in its space group.", "The band gap is indirect, from the zone-boundary point k = (0.5, 0, −0.5) to the zone-boundary point k = (0.5, 0, 0). The least direct gap lies at Γ. Here k is in the reciprocal axes of the conventional cell.", "Without a U, the gap in r²SCAN of a compound with moments on an open d shell can be several times too narrow."]}, "run_times": {"relaxation_and_ground_state": ["The learned potential PET-MAD, first guess at the structure, which DFT may not use (58 atoms): 18 s on 4 vCPUs (AMD EPYC).", "r²SCAN single point, 28 runs: from 8 s (58 atoms, 16 k-points, light settings) to 1.8 min (58 atoms, 16 k-points, spin-polarised, light settings) on 16 vCPUs, summing to 14 min.", "r²SCAN relaxation, 4 runs (58 atoms, spin-polarised): from 39 s (16 k-points, 9 steps) to 2.2 min (16 k-points, 6 steps) on 16 vCPUs, summing to 4.3 min.", "r²SCAN single point with band energies, 2 runs (58 atoms, 48 k-points, spin-polarised): 88 s (bands at 82 k-points) and 2.9 min (bands at 37 k-points) on 16 vCPUs.", "Together these used 6.0 vCPU-hours."]}}